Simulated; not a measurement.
{"material": "amorphous C at 3.464 g/cm³", "nominal_atomic_percent": {"C": 100.0}, "how_its_cells_were_made": "Learned potentials (NEPs) cooled 6 melts of about 100 atoms (starting temperature 6200 to 6500 K) at 56 to 910 K/ps, at the stated density. Of several coolings of each, the amorphous one of lowest energy was annealed by the learned potential PET-MAD. The amorphous ones were 6 from NEP89. VASP, in r²SCAN+rVV10 without spin, then relaxed each glass's atoms at 0 K. Springs hindered gas molecules from forming while it was hot. The density is an input. So fast a quench leaves far more dangling bonds than a real film has, and the composition may really crystallise or unmix.", "cell": "Number 3 of 6. One cell's values scatter about the glass's.", "atoms_in_the_cell": {"C": 100}, "structure": {"method": "A learned potential's quench, last relaxed in r²SCAN+rVV10 by our DFT code.", "cubic_cell_side_angstrom": 8.319, "positions_angstrom": {"C": [[1.98, 4.98, 5.77], [6.79, 7.98, 7.83], [6.33, 1.29, 3.24], [5.87, 0.1, 0.89], [1.41, 1.33, 5.99], [5.01, 3.79, 5.58], [8.02, 5.33, 4.04], [6.25, 4.98, 1.05], [3.63, 8.23, 4.77], [4.49, 7.6, 0.99], [1.88, 0.23, 7.04], [0.34, 3.93, 4.2], [5.14, 5.83, 7.34], [1.86, 5.81, 2.76], [2.16, 0.06, 2.7], [8.31, 1.73, 0.12], [6.65, 1.8, 6.73], [0.97, 2.92, 7.86], [7.45, 4.44, 1.72], [0.34, 4.96, 1.04], [0.65, 6.39, 3.45], [1.29, 7.21, 4.61], [0.3, 1.37, 3.6], [7.39, 3.0, 1.95], [4.0, 5.05, 1.13], [3.96, 2.72, 5.24], [6.19, 2.73, 2.75], [5.97, 7.98, 6.45], [3.95, 4.74, 3.57], [7.31, 1.11, 4.37], [2.82, 6.54, 7.98], [5.57, 1.54, 0.72], [1.98, 0.24, 0.24], [3.06, 1.19, 1.99], [4.63, 7.88, 3.67], [6.51, 5.5, 8.0], [4.95, 1.03, 3.67], [1.02, 5.25, 6.95], [4.38, 1.33, 7.97], [2.24, 0.12, 4.16], [0.28, 4.28, 7.91], [0.46, 0.35, 6.49], [7.33, 4.23, 5.97], [6.42, 2.99, 7.72], [2.42, 2.97, 0.34], [7.16, 4.24, 7.41], [1.54, 3.12, 2.5], [0.2, 2.8, 2.98], [6.39, 3.42, 5.18], [7.36, 5.57, 5.45], [5.08, 2.59, 1.8], [6.1, 7.23, 4.12], [6.97, 4.95, 3.06], [1.0, 1.1, 1.06], [4.89, 3.49, 7.87], [7.0, 8.06, 5.08], [7.02, 2.29, 0.63], [6.18, 3.9, 3.76], [4.04, 7.08, 2.39], [6.0, 5.84, 2.28], [0.14, 7.54, 5.63], [0.07, 3.23, 5.54], [6.48, 0.17, 2.18], [6.71, 7.17, 2.71], [4.22, 6.3, 0.16], [3.63, 3.04, 3.75], [8.24, 6.34, 6.53], [1.34, 2.69, 6.44], [7.7, 0.83, 7.4], [3.57, 7.12, 5.73], [2.6, 4.46, 0.76], [5.01, 3.99, 0.94], [3.08, 4.48, 6.66], [5.1, 4.76, 4.47], [5.11, 6.73, 6.15], [5.29, 0.99, 6.52], [3.62, 2.57, 7.73], [4.47, 1.25, 5.2], [1.6, 1.43, 4.47], [2.61, 5.29, 3.87], [5.87, 6.03, 5.01], [0.67, 0.37, 2.4], [7.54, 6.67, 7.94], [2.5, 7.05, 2.13], [7.21, 2.22, 5.41], [2.22, 2.9, 3.85], [1.77, 4.19, 4.48], [2.35, 5.19, 7.76], [2.43, 6.23, 5.06], [1.58, 4.61, 1.83], [4.1, 1.95, 2.78], [2.93, 3.02, 6.42], [4.6, 4.51, 6.84], [2.79, 7.46, 6.87], [4.46, 5.64, 2.44], [1.87, 7.12, 0.69], [8.27, 7.21, 2.36], [0.31, 6.53, 0.87], [3.52, 0.47, 0.64], [2.03, 2.14, 1.5]]}}, "density": {"method": "It's an input.", "g_per_cm3": 3.46}, "pressure": {"method": "The static pressure at that density, in r²SCAN+rVV10 by our DFT code.", "known_error": "It was within 1.5 GPa of VASP's in 19 films. It depends on the quench, and isn't a prediction of a deposited film's stress.", "caution": "Some of these results are doubtful; see the notes after them.", "gpa": 13.6, "notes_on_the_results": {"caution": ["At this density the quenched network is strongly compressed, so the values below aren't those of a film that is free of stress."]}}, "thermal_conductivity": {"method": "Calculated by the harmonic theory of Allen and Feldman, in r²SCAN+rVV10 without spin, by our plane-wave PAW DFT code. That relaxed the cell's atoms again at its volume, to 0.003 eV/Å, and found its force constants by perturbation theory, at 500 eV and the k-point (¼, ¼, ¼). They were interpolated to 4×4×4 wavevectors. The long-ranged forces of the Born charges are left out in this cell, where the filled and empty levels at that k-point, which may be a defect's, lie within 0.5 eV, and the levels there are smeared by 0.05 eV. A mode's diffusivity sums its couplings to the others by the heat flux, and we gave that sum's delta function a Gaussian's standard deviation of 3.3 meV, which is four spacings of the lower half of the modes. The modes have Bose–Einstein statistics, and the structure is frozen at every temperature. Anharmonicity, the long free paths of sound waves, any electrons' heat and a film's interfaces are left out.", "known_error": "It failed its check, and can read far too low. For 17 films of silicon nitride, silicon and carbon at room temperature, it gave a median 0.7 of the measured value, and 0.4 to 1.0 for eight in ten. It told them apart no better than one constant does. Hydrogenated silicon came out at a third of the measured value, and a bulk diamond-like carbon at under a tenth. Three carbon films read 0.8 to 1.5 at room temperature, and 0.4 to 0.9 at 100 K.", "cautions": ["Some of these results are doubtful; see the notes after them."], "at_300_k_w_per_m_k": 3.2, "along_x_y_and_z_at_300_k_w_per_m_k": [2.99, 3.32, 3.29], "by_temperature_w_per_m_k": {"100 K": 0.566, "150 K": 1.25, "200 K": 1.97, "250 K": 2.63, "300 K": 3.2, "400 K": 4.07, "500 K": 4.65, "600 K": 5.04}, "notes_on_the_results": {"cautions": ["In this cell, halving or doubling the Gaussian changes the value at 300 K by 34%.", "In this cell, halving or doubling the Gaussian changes the value at 100 K by 72%."]}}, "run_times": ["r²SCAN+rVV10 relaxation, perturbation theory and Allen–Feldman sums in our DFT code (100 atoms): 322 s on 16 vCPUs (AMD EPYC)."]}